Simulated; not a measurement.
{"formula": "ZnInGaO4", "space_group": "R3m", "property": "point defect", "of": {"defect": "interstitial Mg"}, "method": {"name": "DD-RSH-CAM supercell at one k-point, with the atoms relaxed from where r²SCAN left them after a search in PBEsol, and corrected for its size, with r²SCAN's changes of energy in a larger supercell of 175 atoms", "program": "VASP 6.6.1, with our DFT code for the band gap and the permittivities, and pydefect 0.10.1 for the correction", "known_error": "This sort of defect wasn't checked systematically, but donors' levels deeper than 0.1 eV were 0.4 eV from measured ones on average, and anion vacancies' 0.2 eV; those tests had no larger supercell and no relaxation in the hybrid. This method failed a later check on impurities of many sorts, though it would have passed without the cases in Ge. It missed 6 of 24 measured levels, and we allowed at most a fifth. With each missed one put at a band edge, it was off by 19% of the gap on average, and a guess of mid-gap by 28%. That leaves out 82 more, which it hadn't settled or hadn't been run for. Of the 17 in hosts other than Ge it missed 3, and was off by 14%, against that guess's 25%."}, "notes": ["Charges from +2 to 0 were calculated, in a supercell of 63 atoms whose images lie 9.9 Å apart. There, at one mean-value k-point, away from Γ, VASP relaxed 20 defect structures with PBEsol, and then, with r²SCAN, the best at each charge that the defect held. A relaxation stops, often at its first step in the second functional, once it is predicted to gain under 4 meV more in the first or 8 meV in the second, and that gain is counted. One that runs out of steps may have up to 50 meV left. The size correction (after Kumagai and Oba) uses a static permittivity of 9.4 to 13.0 by axis.", "Only its likeliest places were calculated, so a lower one may have been missed. Only the nearest neighbours are listed, so longer bonds may be left out.", "The remaining notes are on the crystal's structure and ground state.", "The gap of an oxide of Zn, Cd, In or tetravalent Sn in r²SCAN is often half the real one."], "caution": "Some of these results are doubtful; see the notes after them.", "values": {"host_band_gap_eV": 4.47, "stable_charges": [2, 1, 0], "further_charges_may_be_stable": true, "transition_levels": [{"charges": "+2/+1", "above_valence_band_eV": 4.36, "below_conduction_band_eV": 0.11, "kind": "shallow donor"}, {"charges": "+1/0", "above_valence_band_eV": 4.44, "below_conduction_band_eV": 0.03, "kind": "shallow donor"}]}, "structure": {"cell": {"a": 3.311, "c": 25.764}, "sites": [["Zn", "3a", 0, 0, 0], ["In", "3a", 0, 0, 0.2157], ["Ga", "3a", 0, 0, 0.4316], ["O", "3a", 0, 0, 0.0977], ["O", "3a", 0, 0, 0.3553], ["O", "3a", 0, 0, 0.5074], ["O", "3a", 0, 0, 0.9235]], "relaxed_in": "r²SCAN", "starting_structure": "a calculated one from the Materials Project"}, "ground_state": {"method": "r²SCAN", "program": "our DFT code", "energy_above_hull_meV_per_atom": 22, "magnetic_order": "none"}, "notes_on_the_results": {"notes": ["VASP then relaxed the perfect cell and two of the defect's structures in DD-RSH-CAM, on the same lattice. The perfect cell's atoms moved by up to 0.02 Å, which gained 0.05 eV, and the defect's structures were given the same moves beforehand. The valence-band top is the perfect cell's highest level, moved by r²SCAN's step from its k-point to the true top. The gap of 4.47 eV is DD-RSH-CAM's by our DFT code on r²SCAN's structure, plus the 0.05 eV by which relaxing widened it at the cell's k-point. DD-RSH-CAM's share of exact exchange falls from 100% at short range to 24% at long range, which is the inverse of the crystal's electronic permittivity, and is half way between at 0.3 Å.", "With r²SCAN, VASP also relaxed the states that are stable or nearly so in a larger supercell, of 175 atoms whose images lie 12.8 Å apart, and corrected them likewise. That changed their energies by −0.19 eV at +2. DD-RSH-CAM wasn't run in that cell, and its energies at those charges are given the same changes.", "As the Fermi level rises through the gap, the defect's charge goes from +2 to +1, then 0. (+2/+1) is shallow: no deeper state of its electron was found, and a hydrogen-like model with a calculated band mass of 0.23 free-electron masses binds it by roughly 0.11 eV. (+1/0) is shallow: no deeper state of its electron was found, and a hydrogen-like model with a calculated band mass of 0.23 free-electron masses binds it by roughly 0.029 eV. No negative state was found to be stable in the gap.", "Counting from the valence-band top, the study from r²SCAN's energies, in HSE06's gap of 3.0 eV, has (+2/+1) shallow, about 0.11 eV from the conduction-band bottom by a hydrogen-like model; (+1/0) shallow, about 0.029 eV from the conduction-band bottom by a hydrogen-like model.", "At a charge of +2, it has 6 O at 2.01 to 2.27 Å and 3 Zn at 2.41 Å.", "In DD-RSH-CAM some of the charge is in a band at a charge of +1, so that state is left out.", "The defect's own relaxation in DD-RSH-CAM gained 0.05 eV at +2.", "No run was made at a negative charge, since the search stops where PBEsol shows no level of the defect's own for more electrons, so such a state isn't ruled out.", "These further numbers aren't settled. A state at a charge of +1 isn't counted, since some of the charge is in a band. If it is counted, then by DD-RSH-CAM's own states, at +2 and +1, (+2/+1) lies 0.10 eV inside the conduction band. The energy of so spread an electron depends on the cell. At its one k-point, the perfect crystal's lowest empty level lies 0.99 eV above the conduction-band bottom, and the electron gains up to 0.48 eV by exchange with itself.", "A shallow level's depth isn't the hybrid's own, since the model takes its mass and permittivity from the study in r²SCAN. In our tests on nine oxides of Zn, Cd or main-group metals, DD-RSH-CAM's gap was always wider than the measured one, by 0.7 eV on average. So this gap may be too wide, and levels may lie nearer one edge or both than is given.", "The functionals r²SCAN, HSE06 and DD-RSH-CAM agree that this defect can turn positive (a donor level), and that it is stable at a charge of +2, +1 and 0. A level counts here however deep it is, and needn't dope the crystal. Further charges may be stable in each. Of the levels that can be compared, (+2/+1) differs most: r²SCAN, HSE06 and DD-RSH-CAM make it shallow by the same hydrogen-like model, and differ by 2% of the gap. These results aren't independent: each hybrid starts from r²SCAN's structures and spins and tries no other charge, and r²SCAN takes HSE06's band edges.", "Across a series of dopants between the atoms in this crystal, r²SCAN, HSE06 and DD-RSH-CAM agree on the trend of the levels that all three give as values. Among 9 dopants, 10 pairs of those levels have the same charges and lie at least 5% of the gap apart in some functional, and all three put 10 of these pairs in the same order. That leaves out any level that one of them doesn't settle, on which they may agree less. On whether a dopant can turn positive, negative, both or neither anywhere in the gap, they agree for 8 of the 9 whose stable charges all three give."]}, "run_times": {"this_property": ["Our DFT code, r²SCAN DFPT permittivity and Born charges with their ground state (7 atoms, 256 k-points, further k-points of its own for the field's response): 12 s on 16 vCPUs (AMD EPYC).", "Our DFT code, RPA@r²SCAN dielectric matrix at one q-point with its ground state (7 atoms, 16 k-points, 732 empty bands, 150 eV screening cutoff): 9 s on 4 vCPUs (AMD EPYC).", "Our DFT code, DD-RSH-CAM single point (7 atoms, 121 k-points): 15 s on 16 vCPUs (AMD EPYC).", "Our DFT code, DD-RSH-CAM's screened stand-in single point with band energies (7 atoms, 121 k-points, bands at 3 k-points): 36 s on 16 vCPUs (AMD EPYC).", "Our DFT code, r²SCAN single point (7 atoms, 121 k-points): 4 s on 4 vCPUs (AMD EPYC).", "Our DFT code, HSE06 single point with band energies (7 atoms, 121 k-points, bands at 3 k-points): 31 s on 16 vCPUs (AMD EPYC).", "Our DFT code, r²SCAN single point with band energies (7 atoms, 432 k-points, bands at 4 k-points): 5 s on 4 vCPUs (AMD EPYC).", "Our DFT code, r²SCAN DFPT Γ-point phonons, permittivity and Born charges with their ground state (7 atoms, 256 k-points, further k-points of its own for the field's response): 15 s on 16 vCPUs (AMD EPYC).", "pydefect, finite-size charge corrections, 15 runs: 2 to 3 s each on 4 vCPUs (AMD EPYC), summing to 42 s.", "Its runs, timed or not, include those on the perfect crystal, and the semilocal search for the defect's structures."]}}